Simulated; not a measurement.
{"formula": "SnF4", "space_group": "I4/mmm", "property": "relaxed structure and ground state", "method": {"name": "LDA", "program": "dft", "in_general": "The crystal is relaxed with density functional theory in a plane-wave PAW code, using LDA, the local density approximation, with spin. DFT starts from a learned potential's guess (PET-MAD or PET-OMat) where that lies near the starting structure, and from the starting structure too where the guess goes far. A few collinear magnetic orders are tried wherever a moment survives, and the relaxation keeps the starting symmetry unless such an order lowers it. All this is at 0 K, for perfectly ordered crystals, without zero-point energy, spin–orbit coupling, a Hubbard U or long-range dispersion forces.", "caveats": ["Its PAW files were made for PBE, and in tests two programs' LDA formation energies typically differed by 0.01 eV per atom, and by 0.02 in oxides."]}, "structure": {"cell": {"a": 4.042, "c": 7.567}, "sites": [["Sn", "2a", 0, 0, 0], ["F", "4c", 0, 0.5, 0], ["F", "4e", 0, 0, 0.2487]], "relaxed_in": "LDA", "starting_structure": "a measured one from the Crystallography Open Database", "before_relaxation": {"space_group": "I4/mmm", "cell": {"a": 4.05, "c": 7.93}, "sites": [["Sn", "2a", 0, 0, 0], ["F", "4c", 0, 0.5, 0], ["F", "4e", 0, 0, 0.237]]}}, "values": {"volume_Å3_per_atom": 12.36, "density_g_per_cm3": 5.23, "formation_energy_eV_per_atom": -2.57, "band_gap_eV": 3.35, "least_direct_gap_eV": 3.55, "magnetic_order": "none"}, "measured": ["Measured at an unlisted temperature: a = 4.050 Å and c = 7.930 Å (Naturwissenschaften 49, 254, 1962; COD 1528582). The relaxed volume is 5.0% smaller. In the measured cell, the relaxed fractional coordinates put every atom within 0.10 Å of its measured place."], "notes_on_the_results": {"notes": ["Relaxed SnF₄: space group I4/mmm, 5 atoms in the primitive cell, 12.36 Å³ per atom, 5.23 g/cm³", "Neighbours: Sn has 6 F (2 at 1.88 and 4 at 2.02 Å) [SnF₆ octahedron]. F1 has 2 Sn at 2.02 Å (180° apart). F2 has 1 Sn at 1.88 Å.", "The strongest bonds, judged by their lengths, form layers, and the shortest contact between those is F–F at 2.77 Å.", "Formation energy: −2.570 eV per atom, from white Sn (space group I4_1/amd; LDA puts this form 18 meV per atom lower than grey Sn) and F₂ molecules.", "Magnetism: no moments survive from a start with parallel spins.", "Band gap (LDA): 3.35 eV, indirect, from the zone-boundary point k = (0.5, 0.5, 0) to Γ. The least direct gap is 3.55 eV, at Γ. Here k is in the reciprocal axes of the conventional cell."]}, "run_times": {"this_calculation": ["LDA single point (5 atoms, 128 k-points, spin-polarised): 5 s on 4 vCPUs (Intel Xeon).", "LDA relaxation, 2 runs (5 atoms): 5 s (600 k-points, 2 steps) and 6 s (128 k-points, 8 steps) on 4 vCPUs.", "LDA single point with band energies, 2 runs (5 atoms, 128 k-points): 3 s (bands at 7 k-points) and 4 s (bands at 90 k-points) on 4 vCPUs (AMD EPYC).", "Together these used 92 vCPU-seconds."]}}